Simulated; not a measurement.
{"formula": "CdAl2Te4", "space_group": "I-4", "property": "point defect", "of": {"defect": "Cd vacancy"}, "method": {"name": "r²SCAN+rVV10 supercell at one k-point, searched from several starting structures in PBEsol, corrected for its size, and set against HSE06's band edges", "program": "VASP 6.6.1, with our DFT code for the band edges and the permittivity, and pydefect 0.10.1 for the correction", "known_error": "This sort of defect wasn't checked systematically, but donors' levels deeper than 0.1 eV were 0.4 eV from measured ones on average, and anion vacancies' 0.6 eV, and localised holes were up to 0.8 eV too deep; formation energies were 0.5 eV off for Schottky and Frenkel pairs, nearly all in halides, and a like calculation of neutral oxygen vacancies was 0.8 eV off."}, "notes": ["Charges from +4 to −2 were calculated, in a supercell of 56 atoms whose images lie 12.4 Å apart. There, at one mean-value k-point, away from Γ, VASP relaxed 31 defect structures with PBEsol, and then, with r²SCAN+rVV10, the best at each charge that the defect held. A relaxation stops, often at its first step in the second functional, once it is predicted to gain under 4 meV more in the first or 8 meV in the second, and that gain is counted. One that runs out of steps may have up to 50 meV left. The size correction (after Kumagai and Oba) uses a static permittivity of 9.5 to 9.6 by axis.", "At a charge of 0 or above, the vacancy's holes can bond the anions around it in many ways. So further starting structures brought those anions together, or moved one towards the empty site. The most promising new structures, if any, were also relaxed in r²SCAN+rVV10, and count where it finds them clearly lower. A still lower one isn't ruled out.", "The remaining notes are on the crystal's structure and ground state.", "The gap in r²SCAN+rVV10 is typically 20 to 30% too narrow, by our tests.", "With spin–orbit coupling a gap in r²SCAN+rVV10 is usually too narrow, so it needn't be nearer the real one than the gap without."], "caution": "Some of these results are doubtful; see the notes after them.", "values": {"host_band_gap_eV": 2.57, "stable_charges": null, "transition_levels": [{"charges": "0/-1", "above_valence_band_eV": null, "below_conduction_band_eV": null}, {"charges": "-1/-2", "above_valence_band_eV": 1.06, "below_conduction_band_eV": 1.51, "kind": "hole localised at the defect"}], "formation_energy_with_fermi_level_at_valence_band_top_eV": {"+2": 1.61, "0": null, "-1": 2.03, "-2": 3.09}, "formation_energy_with_fermi_level_in_mid_gap_eV": 0.52, "growth_for_these_energies": {"favours_the_defect": "most", "chemical_potentials_from_elements_at_0_K_eV": {"Cd": -1.22}, "in_equilibrium_with": ["solid Al₂Te₃ from the Materials Project", "solid Al₂Te₅ from the Materials Project"]}, "opposite_growth": {"chemical_potentials_from_elements_at_0_K_eV": {"Cd": -0.08}, "in_equilibrium_with": ["elemental Al", "solid CdTe from the Materials Project"], "adds_to_formation_energy_eV": 1.14}, "unpaired_electrons": {"-1": 1, "-2": 0}, "capture_of_a_carrier": {"charge_before": -1, "captures": "electron", "zero_phonon_line_eV": 1.51, "relaxation_energy_eV": 0.25, "mean_phonon_energy_meV": 26, "huang_rhys_factor": null, "classical_barrier_to_nonradiative_capture_eV": 1.57, "emission_peak_if_radiative_eV": 1.26, "emission_width_at_300_K_eV": 0.28}}, "structure": {"cell": {"a": 6.193, "c": 11.782}, "sites": [["Cd", "2a", 0, 0, 0], ["Al", "2b", 0, 0, 0.5], ["Al", "2c", 0, 0.5, 0.25], ["Te", "8g", 0.2261, 0.2455, 0.6378]], "relaxed_in": "r²SCAN+rVV10", "starting_structure": "a calculated one from the Materials Project"}, "ground_state": {"method": "r²SCAN+rVV10", "program": "our DFT code", "energy_above_hull_meV_per_atom": 0, "magnetic_order": "none"}, "notes_on_the_results": {"notes": ["Aligned by the mean electrostatic potential, HSE06's valence-band top lies 0.25 eV below r²SCAN+rVV10's, and its conduction-band bottom 0.12 eV above r²SCAN+rVV10's, whose gap is 2.20 eV with the supercell's settings. These values leave out spin–orbit coupling, which narrows the ground state's gap by 0.26 eV. Unless it is said below, a deep level stays put while those edges move, so its depth changes by that edge's shift.", "The level (0/−1) isn't given: a further hole may well be held like the one before it, but this method can't show how deeply. At the level (−1/−2) the hole is localised on a pair of Te that were 4.20 Å apart. Its energy is taken from the orbital that it empties, in the distorted cell with that orbital filled, since r²SCAN would spread it out, and moves with the valence-band top from r²SCAN to HSE06.", "At a charge of −2, its 4 nearest Te (at first 2.83 Å away) move about 0.25 Å inwards. At a charge of +2, one Te atom nearby moves 3.4 Å, into the empty site, and then has 3 Te at 2.86 to 2.97 Å. At a charge of −1 the defect has the localised hole. It is shared by two Te, which close from 4.20 to 3.79 Å and hold 37% of its orbital each.", "At a charge of −1 the defect can capture an electron from the conduction-band bottom, which frees 1.51 eV. The atoms then move, by 5.5 amu^½ Å in mass-weighted distance, and give 0.25 eV to phonons, so the emission peaks at 1.26 eV. Of that relaxation, 0.03 eV is the correction for the cell's size, mostly for the ions' polarisation beyond it. The motion and its forces are only those within the cell. By the forces that set off that motion, the phonons' mean energy is 26 meV, and so the Huang–Rhys factor is 9.6. That makes the band 0.19 eV wide at half its height in the cold, and 0.28 eV at 300 K. The two states' parabolas cross 1.6 eV up, which is the classical barrier to capture without light. Any error in HSE06's gap passes into these energies. Stiff modes rule the phonons' mean energy, and far softer ones the atoms' motion, so that Huang–Rhys factor can't be trusted. In our tests in GaN, this method's emission peaks were 0.15 to 0.9 eV too low.", "These further numbers aren't settled. A state at a charge of 0 isn't counted, since this method can't put a further, loosely held hole on the same footing as the trapped first one. If it is counted, then by r²SCAN+rVV10's own states, at +4, +3, +2, +1, 0, −1 and −2, without the trapped one, (0/−2) lies 0.82 eV above the valence-band top, and the metastable (0/−1) lies 0.90 eV above the valence-band top. A carrier in a wide orbital is counted from its band edge there, and moves with it from r²SCAN to HSE06. The energy of so spread a hole depends on the cell. At its one k-point, the perfect crystal's highest filled level lies 0.10 eV below the valence-band top.", "With the Fermi level at the valence-band top, Al on Cd's site and a distant vacancy of Al together cost 1.3 eV less, so there this vacancy may turn into such a pair. Whether a charge more positive than 0 is stable isn't known, since that turns on an energy that this method can't give.", "These numbers aren't settled, and are only for information. The charges that came out stable are +2, −1 and −2. With the Fermi level at the valence-band top, the formation energy came out at 1.93 eV or less at a charge of 0. A bound isn't a run's energy, but that of the next charge with a weakly bound carrier added. Counted from the valence-band top, the runs put the level (+2/−1) at 0.14 eV.", "With the Fermi level less than 1.03 eV below the conduction-band bottom its energy is below zero, so it would form until it had pushed the Fermi level back.", "At a charge of +2 it has in effect become Te on Cd's site beside a vacancy of Te. No barrier to that change was calculated, so a plain vacancy may persist, with other levels. Only the nearest neighbours are listed, so longer bonds may be left out. HSE06 often makes so wide a gap too narrow, by a few tenths of an eV or, in the widest, by over 2 eV, so levels may lie further from one edge or both than is given, and one just inside the true gap may be missed. The edges' error also passes into the formation energies of charged states, and of those with a shallow or localised carrier."]}, "run_times": {"this_property": ["Our DFT code, r²SCAN single point, 2 runs (7 atoms): 9 s (4×4×4 k-mesh) and 17 s (200 k-points) on 4 vCPUs (AMD EPYC).", "Our DFT code, r²SCAN single point with band energies, 2 runs (7 atoms, 4×4×4 k-mesh): 11 s (bands at 26 k-points) and 18 s (bands at 62 k-points) on 4 vCPUs (AMD EPYC).", "Our DFT code, HSE06 single point with band energies (7 atoms, 4×4×4 k-mesh, bands at 2 k-points): 56 s on 16 vCPUs (AMD EPYC).", "Our DFT code, r²SCAN single point with band energies (7 atoms, 75 k-points, bands at 4 k-points): 9 s on 4 vCPUs (Intel Xeon 6975P-C).", "Our DFT code, r²SCAN DFPT Γ-point phonons, permittivity and Born charges with their ground state (7 atoms, 75 k-points, 7×7×7 k-mesh for the density and further k-points of its own for the field's response): 2.2 min on 4 vCPUs (AMD EPYC 9R45).", "pydefect, finite-size charge corrections, 38 runs: 2 to 5 s each on 4 vCPUs (Intel Xeon), summing to 91 s.", "Its runs, timed or not, include those on the perfect crystal, and any on an element, but not those behind its hull of competing phases."]}}